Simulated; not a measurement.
{"what": "The passage of one Mg atom through monolayer GaSe with one Se vacancy in the upper face.", "series": ["Metals through monolayer GaSe with one Se vacancy in the upper face (the metal changes)", "Mg through openings in monolayer GaSe (the opening changes)", "Mg through sheets with one chalcogen vacancy in the upper face (the sheet changes)"], "method": "Plane-wave PAW DFT in our DFT code, with a smooth cutoff about 450 eV, Gaussian smearing of 0.01 eV, a dipole correction and a search for lower electronic states at each minimum and top. Structures, and every value that names no other method, are from r²SCAN+rVV10 on Γ alone, at its own lattice constant. The values of HSE06+rVV10, rev-vdW-DF2, RPBE are single points at those structures, and not their own minima or saddles. HSE06's rVV10 has our DFT code's own fitted damping. RPBE has no dispersion. Each value under energies includes the change that r²SCAN+rVV10 gave on a Γ-centred 3×3 k-mesh. The periodic cell is neutral, with one guest, and the sheet free-standing, with no substrate, metal film or field. Energies are static, with no zero-point or thermal terms, and with collinear spin and no spin–orbit coupling.", "search": "The learned potential PET-MAD-S 1.6 proposed the structures: it dropped the atom on up to ten spots of each face (or of one, where they're alike) and put it at 16 random places in the sheet, all within 2.8 Å of the defect's middle, and relaxed 7 ways through, of which 2 had their minima relaxed in DFT. The minima and tops given here were then relaxed in r²SCAN+rVV10, with every atom free and the cell fixed, the tops by a climbing elastic band. The atom was also dropped into the widest channel in r²SCAN+rVV10 itself. The path is the lowest over all those hops, which may be joined through copies by symmetry. Hops that looked far lower than the highest weren't climbed. No path was tried on which the atom stays behind in place of one of the sheet's, so a lower route may exist.", "lab_check": "The barriers are unchecked, as we found no measured one for a metal's passage through a known opening. Against related measurements, mostly on supported sheets or bulk crystals, r²SCAN+rVV10 missed two of our marks. Taking a top under the free atom's energy plus 0.3 eV as passable, it gave 4 of 5 reported outcomes (3 of them inferred with DFT's help), but not the only one that was blocked, Au at bilayer silica. For K on graphene it gave a binding 46% (0.46 eV) stronger, and a height just over 7% lower, than those on graphite, against marks of 25% and 7%. It met our marks on 6 bond lengths in graphene's holes (1.2% off on average; 4 are EXAFS fits of N-doped carbon powders) and on adatoms' sites and magnetism (5 of 6 right, but not Co's site).", "known_errors": "The search can miss a lower path or minimum. A second one, with other random starts and twice the effort, moved 5 of 58 random cases' barriers by over 0.1 eV: one down by 0.4 eV (53%), and four up by 8 to 14%. Another learned potential led DFT to a barrier over 0.1 eV lower in 2 of 27 (by 4 to 5%), and to such a deeper minimum in 1 of 28 (by 7% of its binding). Cells about twice as large moved 10 barriers by 0.05 eV on average (1.5% of their mean, but 45% of the smallest), and their binding energies by up to 7%, though the cases that depend most on the k-mesh weren't among them. In 4 cases VASP, on the same structures, differed by up to 0.02 eV in the barrier (at most 8%) and up to 0.13 eV in the binding energy (29% of that one).", "definitions": "A minimum counts if the guest has pulled none of the sheet's atoms from its place and lies within 3.6 Å of the defect's axis, or else only where no other was found. A landing is the lowest such one that an atom dropped from that side relaxed into, which can lie within the sheet, or at which the proposed paths stopped at over 2.9 Å from the middle on that side, if the way from there has the same top. A barrier is the path's top over that landing, so it leaves out the energy to get away again afterwards. The binding energy is the free atom's and the empty sheet's, less that of the deepest minimum that counts, which needn't lie on the path. A height is over the sheet's middle plane, as that lies about the atom. The solid metal is hcp Mg. An atom is out of its place if it has lost over half of its bonds or, except at a landing, if the guest has taken its site. Such exchanges weren't searched for, and can lie much deeper.", "doubts": ["Some of these results are doubtful; see the notes after them."], "empty_sheet": {"cell": "Ga32Se31", "unstrained_lattice_constant_A": 3.751, "faces_are_alike": false, "widest_straight_channel_radius_to_the_nuclei_A": 2.03, "cell_moment_muB": {"r²SCAN+rVV10": 0.0, "HSE06+rVV10": 0.0, "rev-vdW-DF2": 0.0, "RPBE": 0.0}, "highest_filled_and_lowest_empty_level_from_the_upper_vacuum_eV": {"r²SCAN+rVV10": [-5.81, -3.96], "HSE06+rVV10": [-6.02, -3.8]}, "about": "This is the lowest form that was found from starts near the plain cut. One whose atoms have hopped to other sites could be lower.", "largest_move_as_the_opening_relaxed_A": 0.32}, "free_atom_moment_muB": {"r²SCAN+rVV10": 0.0, "HSE06+rVV10": 0.0, "rev-vdW-DF2": 0.0, "RPBE": 0.0}, "outcome": "A trap lies on the path, out of which the atom has to climb about 1.9 eV in r²SCAN+rVV10, more than the barrier from above. On the way from below the atom meets a trap, out of which it has to climb about 2.0 eV in r²SCAN+rVV10, more than the barrier from that side.", "energies": {"barrier_from_above_eV": {"r²SCAN+rVV10": 0.71, "HSE06+rVV10": 0.72, "rev-vdW-DF2": 0.62, "RPBE": 0.57}, "barrier_from_below_eV": {"r²SCAN+rVV10": 0.52, "HSE06+rVV10": 0.47, "rev-vdW-DF2": 0.47, "RPBE": 0.38}, "binding_energy_eV": {"r²SCAN+rVV10": 0.95, "HSE06+rVV10": 0.86, "rev-vdW-DF2": 0.56, "RPBE": 0.18}, "top_over_the_free_atom_eV": {"r²SCAN+rVV10": -0.24, "HSE06+rVV10": -0.15, "rev-vdW-DF2": 0.06, "RPBE": 0.39}, "deepest_minimum_over_the_solid_metal_eV": {"r²SCAN+rVV10": 0.86}, "top_over_the_solid_metal_eV": {"r²SCAN+rVV10": 1.57}, "deepest_minimum_over_an_adatom_on_the_perfect_sheet_eV": {"r²SCAN+rVV10": -0.82, "HSE06+rVV10": -0.66, "rev-vdW-DF2": -0.36, "RPBE": -0.25}, "top_over_an_adatom_on_the_perfect_sheet_eV": {"r²SCAN+rVV10": -0.11, "HSE06+rVV10": 0.05, "rev-vdW-DF2": 0.25, "RPBE": 0.32}}, "agreement": {"barrier_from_above": "The 4 functionals span 0.15 eV (21% of r²SCAN+rVV10's value), and agree on the sign.", "binding_energy": "The 4 functionals span 0.77 eV (81% of r²SCAN+rVV10's value), and agree on the sign.", "top_over_the_free_atom": "The 4 functionals span 0.63 eV (262% of r²SCAN+rVV10's value), and differ in sign."}, "landing_from_above": {"height_A": 2.98, "nearest_neighbours_A": {"Ga": [2.57, 2.68], "Se": [2.72]}, "guest_hirshfeld_moment_muB": 0.0, "guest_bader_charge_e": 1.36, "largest_move_of_a_sheet_atom_A": 0.6, "cell_moment_muB": {"r²SCAN+rVV10": 0.0, "HSE06+rVV10": 0.0, "rev-vdW-DF2": 0.0, "RPBE": 0.0}, "highest_filled_and_lowest_empty_level_from_the_upper_vacuum_eV": {"r²SCAN+rVV10": [-4.85, -3.75], "HSE06+rVV10": [-5.06, -3.69]}}, "landing_from_below": {"height_A": -3.56, "nearest_neighbours_A": {"Se": [2.46, 2.49, 2.5]}, "guest_hirshfeld_moment_muB": 0.0, "guest_bader_charge_e": 1.61, "sheet_bonds_opened": ["Ga–Se from 2.50 to 3.31 Å"], "sheet_bonds_made": ["Ga–Ga from 3.21 to 2.54 Å", "Ga–Ga from 3.21 to 2.47 Å"], "largest_move_of_a_sheet_atom_A": 0.9, "cell_moment_muB": {"r²SCAN+rVV10": 0.0, "HSE06+rVV10": 0.0, "rev-vdW-DF2": 0.0, "RPBE": 0.0}, "highest_filled_and_lowest_empty_level_from_the_upper_vacuum_eV": {"r²SCAN+rVV10": [-5.24, -4.32], "HSE06+rVV10": [-5.45, -4.34]}}, "top_of_the_path": {"height_A": -0.7, "nearest_neighbours_A": {"Ga": [2.55, 2.6, 2.66, 2.67], "Se": [2.61, 2.79, 2.8]}, "guest_hirshfeld_moment_muB": 0.0, "guest_bader_charge_e": 1.61, "sheet_bonds_opened": ["Ga–Se from 2.46 to 3.11 Å"], "sheet_bonds_made": ["Ga–Ga from 3.21 to 2.63 Å"], "largest_move_of_a_sheet_atom_A": 0.9, "cell_moment_muB": {"r²SCAN+rVV10": 0.0, "HSE06+rVV10": 0.0, "rev-vdW-DF2": 0.0, "RPBE": 0.0}, "highest_filled_and_lowest_empty_level_from_the_upper_vacuum_eV": {"r²SCAN+rVV10": [-5.19, -3.92], "HSE06+rVV10": [-5.38, -3.83]}, "energy_of_bending_the_sheet_alone_eV": 2.38}, "lower_minimum_with_an_atom_of_the_sheet_out_of_its_place": {"under_the_deepest_that_counts_eV": 1.32, "height_A": -1.51, "from_the_axis_A": 2.17, "nearest_neighbours_A": {"Se": [2.49, 2.49, 2.49]}, "sheet_bonds_opened": ["Ga–Se from 2.50 to 4.17 Å", "Ga–Se from 2.50 to 4.17 Å", "Ga–Se from 2.46 to 4.14 Å", "Ga–Se from 2.46 to 4.36 Å", "Ga–Se from 2.46 to 4.36 Å"], "sheet_bonds_made": ["Ga–Se from 4.18 to 2.54 Å", "Ga–Ga from 3.21 to 2.43 Å", "Ga–Ga from 3.21 to 2.42 Å", "Ga–Se from 4.18 to 2.41 Å", "Ga–Se from 4.18 to 2.41 Å"]}, "path": {"about": "From above to below, in r²SCAN+rVV10, without the finer mesh. Energies count from the landing from above, and the images' include the smearing's entropy.", "steps": [{"minimum_eV": 0.0, "height_A": 2.98, "nearest_neighbours_A": {"Ga": [2.57, 2.68], "Se": [2.72]}}, {"hop": "climbed", "top_eV": 0.08, "images_height_A": [2.98, 3.15, 2.82, 2.68, 1.93, 1.51, 1.68], "images_eV": [0.0, 0.08, -0.38, -0.59, -0.99, -0.87, -1.05], "images_cell_moment_muB": [0, 0, 0, 0, 0, 0, 0], "its_dips_relaxed": [{"minimum_eV": -1.05, "height_A": 1.68, "nearest_neighbours_A": {"Se": [2.5, 2.5], "Ga": [2.63]}}]}, {"minimum_eV": -1.05, "height_A": 1.68, "nearest_neighbours_A": {"Se": [2.5, 2.5], "Ga": [2.62]}}, {"hop": "climbed", "top_eV": -0.84, "images_height_A": [1.68, 1.72, 1.72, 1.67, 1.6, 1.49, 1.46, 1.5, 1.57], "images_eV": [-1.05, -1.02, -0.96, -0.88, -0.84, -0.88, -0.96, -1.06, -1.1], "images_cell_moment_muB": [0, 0, 0, 0, 0, 0, 0, 0, 0]}, {"minimum_eV": -1.1, "height_A": 1.57, "nearest_neighbours_A": {"Se": [2.47, 2.47], "Ga": [2.67, 2.76]}}, {"hop": "climbed", "top_eV": 0.72, "images_height_A": [1.57, 0.69, 0.21, -0.7, -1.48, -2.58, -3.3, -3.61, -3.56], "images_eV": [-1.1, -0.82, -0.16, 0.72, 0.0, -0.1, 0.6, 0.3, 0.19], "images_cell_moment_muB": [0, 0, 0, 0, 0, 0, 0, 0, 0], "its_dips_relaxed": [{"minimum_eV": -1.32, "height_A": -1.51, "nearest_neighbours_A": {"Se": [2.49, 2.49, 2.49]}}]}, {"minimum_eV": 0.19, "height_A": -3.56, "nearest_neighbours_A": {"Se": [2.46, 2.49, 2.5]}}], "crosses_this_far_from_the_axis_A": 2.6}, "structures": {"about": "Cartesian positions in Å, from r²SCAN+rVV10, of the guest and of 24 of the sheet's atoms about its way.", "cell": [[15.003, 0.0, 0.0], [-7.501, 12.993, 0.0], [0.0, 0.0, 19.0]], "empty": ["Ga -1.61 0.93 1.16", "Ga -1.81 1.04 -1.29", "Se 0.00 0.00 -2.59", "Ga -3.73 4.29 1.24", "Se -1.82 3.13 2.33", "Se -1.87 3.25 -2.37", "Ga 0.00 -1.85 1.16", "Ga 0.00 -2.09 -1.29", "Se 1.80 -3.14 2.33", "Se 1.88 -3.25 -2.37", "Ga 1.61 0.93 1.16", "Ga 1.81 1.04 -1.29", "Se 3.62 0.01 2.33", "Se 3.75 -0.01 -2.37", "Ga 0.00 4.33 1.22", "Ga 0.00 4.34 -1.21", "Se 1.82 3.13 2.33", "Se 1.87 3.25 -2.37", "Se -3.62 0.01 2.33", "Se -3.75 -0.01 -2.37", "Ga -3.75 -2.16 1.22", "Ga -3.76 -2.17 -1.21", "Se -1.80 -3.14 2.33", "Se -1.88 -3.25 -2.37"], "landing_from_above": ["Mg 0.18 0.68 2.91", "Ga -1.91 1.04 1.46", "Ga -1.88 1.08 -1.06", "Se -0.08 0.06 -2.46", "Ga -3.88 4.42 1.22", "Se -2.05 3.37 2.39", "Se -1.94 3.23 -2.30", "Ga 0.36 -1.73 1.14", "Ga 0.04 -2.09 -1.26", "Se 1.94 -3.19 2.38", "Se 1.91 -3.23 -2.42", "Ga 1.95 0.51 0.91", "Ga 1.93 1.01 -1.45", "Se 3.84 -0.08 2.37", "Se 3.84 -0.07 -2.54", "Ga -0.10 4.23 1.22", "Ga -0.04 4.30 -1.21", "Se 1.69 2.83 2.23", "Se 1.85 3.26 -2.41", "Se -3.90 0.03 2.44", "Se -3.75 0.03 -2.31", "Ga -3.71 -2.11 1.26", "Ga -3.75 -2.13 -1.17", "Se -1.68 -2.99 2.30", "Se -1.87 -3.21 -2.33"], "landing_from_below": ["Mg 0.09 2.17 -3.45", "Ga -1.41 1.18 1.34", "Ga -1.94 1.02 -1.11", "Se -0.11 -0.10 -2.53", "Ga -3.70 4.31 1.24", "Se -1.86 3.34 2.45", "Se -1.84 3.30 -2.32", "Ga 0.28 -2.06 1.11", "Ga 0.02 -2.53 -1.30", "Se 1.93 -3.38 2.36", "Se 1.97 -3.33 -2.57", "Ga 0.97 0.30 1.28", "Ga 1.74 0.83 -0.97", "Se 3.46 -0.01 2.32", "Se 3.65 0.00 -2.30", "Ga 0.07 4.44 1.43", "Ga -0.04 4.47 -1.00", "Se 1.87 3.28 2.41", "Se 1.86 3.19 -2.03", "Se -3.55 0.08 2.28", "Se -3.79 0.03 -2.43", "Ga -3.61 -2.07 1.14", "Ga -3.71 -2.16 -1.29", "Se -1.70 -3.11 2.24", "Se -1.93 -3.31 -2.58"], "top_of_the_path": ["Mg -0.17 1.95 -0.66", "Ga -1.72 1.19 1.29", "Ga -2.68 1.18 -1.14", "Se -0.09 0.03 -2.42", "Ga -3.78 4.38 1.22", "Se -1.96 3.37 2.49", "Se -1.86 3.35 -2.38", "Ga 0.28 -1.85 1.22", "Ga 0.01 -2.10 -1.21", "Se 1.95 -3.24 2.40", "Se 1.90 -3.23 -2.39", "Ga 1.50 0.48 1.31", "Ga 2.01 0.74 -1.19", "Se 3.76 -0.06 2.41", "Se 3.84 -0.10 -2.45", "Ga -0.04 4.35 1.34", "Ga -0.03 4.56 -1.15", "Se 1.76 2.98 2.25", "Se 1.82 3.17 -2.20", "Se -3.63 0.05 2.36", "Se -3.99 -0.10 -2.73", "Ga -3.63 -2.08 1.14", "Ga -3.74 -2.12 -1.31", "Se -1.71 -3.06 2.28", "Se -1.84 -3.25 -2.38"]}, "notes_on_the_results": {"doubts": ["The finer k-mesh moved r²SCAN+rVV10's binding energy from 0.73 to 0.95 eV, so it probably depends on the cell's size too."]}, "run_times": ["relaxation with r²SCAN+rVV10 in our DFT code (4 atoms): 10 s on 8 vCPUs (AMD EPYC).", "starting structures, relaxed by the learned potential PET-MAD-S 1.6 (63 atoms): 33 s on 4 vCPUs (AMD EPYC).", "r²SCAN+rVV10 relaxations in our DFT code, with searches for lower electronic states, 31 runs (63 to 64 atoms): 45 to 882 s each on 16 vCPUs (AMD EPYC, Intel Xeon).", "a search for resting places and paths, by the learned potential PET-MAD-S 1.6 (64 atoms): 823 s on 8 vCPUs (Intel Xeon).", "r²SCAN+rVV10 climbing elastic band in our DFT code, with a search for lower electronic states at its top, 5 runs (64 atoms): 443 to 2,181 s each on 16 vCPUs (AMD EPYC, Intel Xeon).", "single points in our DFT code, with searches for lower electronic states, by r²SCAN+rVV10, rev-vdW-DF2, RPBE, 5 runs (1 to 64 atoms): 26 to 525 s each on 16 vCPUs (AMD EPYC, Intel Xeon).", "HSE06+rVV10 single point in our DFT code, started from r²SCAN+rVV10's, with searches for lower electronic states, 4 runs (1 to 64 atoms): 22 to 30 s each on one H100.", "single points in our DFT code, with searches for lower electronic states, by r²SCAN+rVV10 (63 atoms): 112 s on 16 vCPUs (AMD EPYC).", "HSE06+rVV10 single point in our DFT code, started from r²SCAN+rVV10's, with searches for lower electronic states (63 atoms): 31 s on one H200.", "r²SCAN+rVV10 relaxation of the solid metal in our DFT code (2 atoms): 8 s on 8 vCPUs (AMD EPYC)."]}